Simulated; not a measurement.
{"fragment": "CH3", "formula": "CH3", "covered_by": "(EtCp)*, 3 in the cell, or 1.9 a nm²", "abbreviations": {"EtCp": "ethylcyclopentadienyl, C7H9"}, "face": "CoSi(100)", "about": "Part of a network of reactions for the thermal atomic layer deposition of CoSi on itself. The slab was cut from the crystal at rev-vdW-DF2's lattice (a = 4.419 Å), and is 7.5 Å thick, with its lowest 50% of atoms held and Co and Si outermost. In rev-vdW-DF2 it had the lowest surface energy, by only 1 to 3%, of 29 endings of 6 low-index faces that aren't polar, each in its smallest cell, at chemical potentials midway between those of the film's equilibria with its two neighbouring solids. In rev-vdW-DF2's tests of this slab with Cl, CO and an adatom, a finer k-mesh than the energies' moved an energy of adsorption by up to 0.008 eV (0.5%), a wider cell (where the site was the same) by 0.005 eV (0.3%), and more held layers by 0.01 eV (0.7%), where the percentages are of those energies' mean size. The clean slab has no moment in rev-vdW-DF2, but r²SCAN+rVV10 has a magnetic state that is 20 meV an atom lower, which isn't used.", "method": "Plane-wave PAW DFT in our DFT code. rev-vdW-DF2 made the structures and vibrations, from starts that learned potentials proposed, and r²SCAN+rVV10, optB88-vdW and RPBE are single points on those structures. optB88-vdW is close kin to rev-vdW-DF2, so their agreement shows little. RPBE has no dispersion, so it binds large fragments too weakly, to the slab and to each other. A star marks what is adsorbed. Energies are electronic, with no zero-point energy unless they say so. PET-MAD ran with D3 dispersion. The slab is Co64Si64, with its lowest 64 atoms held, in a cell of 1.56 nm² by 25 Å, with a dipole correction. Its k-mesh is 2×2 shifted for structures and 2×2 shifted for energies, which are extrapolated from a Gaussian smearing of 0.2 eV. Each energy had a search for lower electronic states. rev-vdW-DF2's also tested for a magnet, and the other methods have spin only where it found one. In a bond or a structure the slab's atoms are marked (s) and the layer's (l), and z is from the slab's highest atom under the layer alone. Atoms count as bonded within 1.22 times the sum of their covalent radii plus 0.1 Å, and hollows of different stacking aren't told apart. Wavenumbers are with the slab held still, so by the reduced mass the stretch of a bond to one of its atoms is too low, by up to about half where that atom is much the lighter. The layer is held still too, so the stretch of a heavy atom's bond to one of its light atoms can be several times too low. The layer's copies are spectators, and whatever the equation names is added to them. Every structure has that same count, which stay whole on the slab but are arranged anew, and its energy is taken against the layer alone, as its own search arranged it, which needn't be the lowest way. What is added can squeeze the spectators into the rest of a small cell, which can cost more than on a wide face at this coverage. Only a metal atom that is added, bare or in a complex, may bond to spectators, and not if one of its ligands is their like. Any other bond to one counts as another species, and so as another step. Whether such a layer would form, or last at a process's temperature, isn't tested here.", "the_layer_alone_in_rev-vdW-DF2": {"copies_by_their_bonds": {"C to 1 Co (×2); C to 1 Si": 3}}, "known_errors": ["Against 9 binding energies of H, O and small molecules on Ru, Rh and Ir, derived from measurements, the mean absolute error was 0.33 eV (29% of the mean size) in rev-vdW-DF2, 0.49 (43%) in r²SCAN+rVV10, 0.33 (29%) in optB88-vdW and 0.29 (25%) in RPBE. In rev-vdW-DF2, all of them were too strong. RPBE's error is mostly that of NH₃ and two alkanes, which it binds too weakly or not at all. In rev-vdW-DF2, 7 differences between them of over 0.2 eV (0.61 on average) were 25% off, and 100% had the right sign. So rev-vdW-DF2 missed our pass mark (0.2 eV and 25%, with differences under 50% off and 85% right in sign). Trends between faces are barely tested. No measured case had a halogen, a precursor or a large ligand, or was on Mo or a compound.", "That check is of clean faces. Among spectators only two values were checked, water's binding among O on Ru and CO's barrier to burning among O on Rh (with 0.44 of a layer, against the measured 0.5), and the mean absolute error was 0.18 eV (20% of the mean size) in rev-vdW-DF2, 0.33 (37%) in r²SCAN+rVV10, 0.18 (21%) in optB88-vdW and 0.27 (30%) in RPBE. These are too few for a pass.", "A lower arrangement may exist. A fragment that is no step's reactant has seldom had such a start.", "Of 161 random states and tops on covered faces, a search twice as long from another seed found one lower by over 0.1 eV for 29 (18%), by 1.12 eV at most, and only a higher one for 25. It found one for 1 of the 2 that had none.", "In 14 random cases with no spin in the narrower cells, VASP's r²SCAN+rVV10 gave the saddles' heights over their two ends within 0.008 eV of this program's on average (1.0% of their mean size), and 0.04 eV at worst."], "search": "The learned potential PET-MAD relaxed 72 starts, and then 32 changes to the lowest. Some were set aside, as it bonded to a spectator (13 starts); a spectator broke up (6 starts). Another learned potential relaxed the lowest again. DFT relaxed 4 of the proposed structures.", "reaction": "CH3(g) → CH3*", "its_energy_eV": {"covered": {"rev-vdW-DF2": -2.23, "r²SCAN+rVV10": -2.17, "optB88-vdW": -2.21, "RPBE": -1.75, "range": "0.48 eV, 23% of their mean size (0.06 eV without RPBE)", "signs": "agree"}, "clean": {"rev-vdW-DF2": -2.3, "r²SCAN+rVV10": -2.27, "optB88-vdW": -2.23, "RPBE": -1.78}}, "rise_from_the_clean_face_eV": {"rev-vdW-DF2": 0.06, "r²SCAN+rVV10": 0.1, "optB88-vdW": 0.03, "RPBE": 0.04, "range": "0.07 eV, of values near zero (0.07 eV without RPBE)", "signs": "too near zero to tell"}, "in_rev-vdW-DF2": {"bonded": "C to 1 Co and 1 Si; H to 1 Co", "bonded_on_the_clean_face": "C to 1 Co and 1 Si; H to 1 Co", "bonds_to_the_slab_Å": {"C1–Si(s)": [1.94], "C1–Co(s)": [2.33], "H3–Co(s)": [1.82]}, "own_bonds_Å": {"C1–H2": 1.1, "C1–H3": 1.16, "C1–H4": 1.1}, "bader_charge_e": -0.65, "bader_charges_e": {"C1": -0.68, "H2": 0.03, "H3": -0.03, "H4": 0.03}, "work_function_eV": {"the_layer_alone": 4.06, "with_it": 4.02}, "wavenumbers_cm-1": "184 197 315 484 704 764 1269 1284 1432 2382 2964 3043", "to_the_nearest_spectators_Å": ["H4–H(l) 2.05", "H4–H(l) 2.74", "H3–H(l) 3.96"], "structure_Å": "C1 0.00 0.00 1.68; H2 0.92 0.12 2.27; H3 -0.45 1.07 1.64; H4 -0.74 -0.58 2.24; Si(s) 0.50 -0.80 -0.01; Co(s) -0.55 1.33 -0.15; H(l) -2.45 -1.71 2.34; H(l) 0.42 -2.81 3.34; H(l) -2.34 4.49 2.26"}, "notes": ["Some of the clean face's values are from a cell of another width."], "run_times": ["a search for a fragment's layers with the learned potential PET-MAD (288 atoms): 15,707 s on 16 vCPUs (AMD EPYC).", "anneals by molecular dynamics, and relaxations with a learned potential, and not DFT (176 atoms): 137 s on one shared H100.", "relaxations with a learned potential, and not DFT, 2 runs (176 to 180 atoms): 2 to 4 s each on one shared H100.", "rev-vdW-DF2 relaxation of a slab in our DFT code, 8 runs (176 to 180 atoms): 182 to 622 s each on 16 vCPUs (AMD EPYC, Intel Xeon).", "rev-vdW-DF2 single point on a slab in our DFT code, with a search for lower electronic states, 4 runs (176 to 180 atoms): 99 to 3,667 s each on 16 vCPUs (AMD EPYC, Intel Xeon).", "a search for a fragment's poses with the learned potential PET-MAD (132 atoms): 286 s on 16 vCPUs (Intel Xeon).", "a search for a fragment's poses among spectators with the learned potential PET-MAD (180 atoms): 656 s on 16 vCPUs (AMD EPYC).", "r²SCAN+rVV10 single point on a slab in our DFT code, with a search for lower electronic states, 2 runs (176 to 180 atoms): 273 to 382 s each on 16 vCPUs (AMD EPYC, Intel Xeon).", "optB88-vdW single point on a slab in our DFT code, with a search for lower electronic states, 2 runs (176 to 180 atoms): 111 to 224 s each on 16 vCPUs (Intel Xeon).", "RPBE single point on a slab in our DFT code, with a search for lower electronic states, 2 runs (176 to 180 atoms): 51 to 59 s each on 16 vCPUs (AMD EPYC, Intel Xeon).", "rev-vdW-DF2 force constants of an adsorbate by finite differences in our DFT code (180 atoms): 2,308 s on 16 vCPUs (Intel Xeon)."]}